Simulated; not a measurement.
{"formula": "Sc2Mg3Zr", "space_group": "P4/mmm", "property": "magnetic ground state among collinear orders", "method": {"name": "r²SCAN", "program": "dft", "known_error": "On metals with no moment on V to Ni or in an f shell in our tests, it told rightly whether a magnet has a net moment or is an antiferromagnet in 4 of 7, gave moments to 7 of 18 that have no magnetic order, and made weak magnets' moments several times too large. Its competing phases and elements may have used any of our builds. Put on one zero, their energies agreed within 0.13 meV per atom in nine of ten, but about one magnetic run in fifty ended in another state."}, "notes": ["The moments are spins alone, and a site's is that within a sphere whose radius is about 0.4 of its atom's shortest bond.", "The polarisation is averaged over about 0.1 eV."], "caution": "Some of these results are doubtful; see the notes after them.", "values": {"magnetic_order": "ferromagnetic", "kind_of_order_is_decided_in_this_method": false, "net_moment_μB_per_formula_unit": 0.26, "magnetisation_T": 0.022, "site_moments_μB": {"Sc": 0.1, "Zr": -0.07}, "spin_polarisation_at_fermi_level_percent": 15, "list_of_orders": [{"order": "parallel spins", "energy_meV_per_magnetic_atom": 0}, {"order": "no moments", "energy_meV_per_magnetic_atom": 2.4}]}, "structure": {"cell": {"a": 3.531, "c": 10.948}, "sites": [["Sc", "2g", 0, 0, 0.1736], ["Mg", "1c", 0.5, 0.5, 0], ["Mg", "2h", 0.5, 0.5, 0.3373], ["Zr", "1b", 0, 0, 0.5]], "relaxed_in": "r²SCAN", "starting_structure": "a calculated one from the Alexandria database"}, "ground_state": {"method": "r²SCAN", "program": "dft", "energy_above_hull_meV_per_atom": 54}, "notes_on_the_results": {"notes": ["By their coarse meshes of k-points, the list's energies can be several meV off.", "The magnetic order is undecided, since the lowest states are too close to rank with confidence. The values are for one of them. DFT often gives a metal weak moments that the real one lacks, so this one's may not be real.", "No state is clearly lower than this one, of those found from seven collinear starts. The list's distances and energies, per Sc or Zr atom, are from rougher runs with fewer k-points, on the structure relaxed from parallel spins. With the full k-points, and relaxed only where that promised a gain, the best other state lies 0.7 meV per Sc or Zr atom higher. One rougher run, whose opposed spins are slight within the atomic spheres, ended 0.7 meV per Sc or Zr atom above parallel spins, and isn't counted among the other states."]}}